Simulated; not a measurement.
{"formula": "ErPt2", "space_group": "Fd-3m", "property": "relaxed structure and ground state", "method": {"name": "PBE0", "program": "our DFT code", "in_general": "The crystal is relaxed with density functional theory in our DFT code, a plane-wave PAW code, using PBE0, a hybrid functional with a quarter of exact exchange, with spin. DFT starts from a learned potential's guess (PET-MAD or PET-OMat) where that lies near the starting structure, and from the starting structure too where the guess goes far. A few collinear magnetic orders are tried wherever a moment survives, and the relaxation keeps the starting symmetry unless such an order lowers it. All this is at 0 K, for perfectly ordered crystals, without zero-point energy, spin–orbit coupling, a Hubbard U or long-range dispersion forces. Here r²SCAN relaxes each crystal first and searches its magnetic orders. PBE0 then relaxes it again on a coarser k-mesh, and its energy is corrected to the usual mesh by the change that r²SCAN shows between the two. In HSE06, where we tested it, that leaves an error of about 2 meV per atom in an insulator, and up to 20 in a metal. Where both functionals give a crystal no moments and a gap of over 0.15 eV, and r²SCAN shows that the coarser mesh displaces its structure, that is corrected in the same way.", "caveats": ["Holding 4f in the core can leave false steps in formation energy against La and Lu, which keep it in the valence. We haven't measured them in PBE0. A frozen 4f shell overstates the lanthanides' contraction. In our r²SCAN tests against measured cells, insulators' volumes were typically 2% too large with Pr or Nd and 1 to 2% too small with Dy to Tm, against 0.5% too large with Y, La or Lu.", "Our PAW files hold the 4f electrons of Er in the core, as those of a trivalent ion, so its 4f moments and levels are left out unless a method treats that shell by name."]}, "notes": ["Er is calculated as trivalent, with its 4f electrons held in the core, so their moment and levels are left out. Its PAW file is pslibrary's, regenerated by Quantum ESPRESSO 7.5's atomic code with an added f projector that was set by agreement with VASP.", "Holding 4f in the core can leave false steps in formation energy against La and Lu, which keep it in the valence. We haven't measured them in PBE0. A frozen 4f shell overstates the lanthanides' contraction. In our r²SCAN tests against measured cells, insulators' volumes were typically 2% too large with Pr or Nd and 1 to 2% too small with Dy to Tm, against 0.5% too large with Y, La or Lu.", "PBE0 began from r²SCAN's result, and ran on a coarser k-mesh. Its energy is corrected to the usual mesh by the change that r²SCAN shows between the two, which in a metal leaves it uncertain by 5 to 20 meV per atom."], "values": {"volume_Å3_per_atom": 18.23, "density_g_per_cm3": 16.93, "formation_energy_eV_per_atom": -1.229, "band_gap_eV": 0.0, "magnetic_order_without_4f_moments": "none"}, "structure": {"origin_choice": 2, "cell": {"a": 7.591}, "sites": [["Er", "8a", 0.125, 0.125, 0.125], ["Pt", "16d", 0.5, 0.5, 0.5]], "relaxed_in": "PBE0", "starting_structure": "a measured one from the Crystallography Open Database", "before_relaxation": {"space_group": "Fd-3m", "origin_choice": 2, "cell": {"a": 7.575}, "sites": [["Er", "8a", 0.125, 0.125, 0.125], ["Pt", "16d", 0.5, 0.5, 0.5]]}}, "measured": ["Measured at an unlisted temperature: a = 7.575 Å (Transactions of the Metallurgical Society of AIME 236, 1509, 1966; COD 1524291). The relaxed volume is 0.6% larger."], "notes_on_the_results": {"notes": ["Relaxed ErPt₂: space group Fd-3m, 6 atoms in the primitive cell, 18.23 Å³ per atom, 16.93 g/cm³", "Neighbours: Er has 12 Pt at 3.15 Å and 4 Er at 3.29 Å. Pt has 6 Pt at 2.68 Å and 6 Er at 3.15 Å [icosahedron].", "Formation energy: −1.229 eV per atom, from hcp Er (space group P6_3/mmc, with weak ferromagnetic 5d moments in PBE0) and fcc Pt (space group Fm-3m, ferromagnetic in the lowest state that our search found in PBE0, unlike the real metal).", "Magnetism: no moments. Er's 4f moment is left out, since its 4f electrons are held in the core. No lower state with moments came from a search in r²SCAN, or from a start with high spins in PBE0.", "r²SCAN had relaxed the crystal to 18.29 Å³ per atom.", "Band gap (PBE0): none, so it is a metal."]}, "run_times": {"this_calculation": ["Our DFT code, r²SCAN single point, 15 runs: from 4 s (6 atoms, 7×7×7 k-mesh, light settings) to 21 s (12 atoms, 256 k-points, spin-polarised, light settings) on 4 vCPUs (Intel Xeon), summing to 2.0 min.", "Our DFT code, r²SCAN single point (12 atoms, 216 k-points, spin-polarised, light settings): 21 s on 16 vCPUs (Intel Xeon).", "Our DFT code, r²SCAN relaxation (6 atoms, 7×7×7 k-mesh, 5 steps): 7 s on 4 vCPUs (Intel Xeon).", "Our DFT code, PBE0 single point, 3 runs (6 atoms, 5×5×5 k-mesh): from 17 s to 83 s (spin-polarised) on 16 vCPUs, summing to 2.2 min.", "Our DFT code, PBE0 relaxation, 3 runs (6 atoms, 5×5×5 k-mesh, 4 steps): from 49 s to 3.0 min (spin-polarised) on 16 vCPUs, summing to 5.6 min.", "Together these used 2.3 vCPU-hours."]}}